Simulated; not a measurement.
{"formula": "FeV2S4", "space_group": "C2/m", "property": "a calculation that gave no result", "of": {"calculation": "the vibrations' shifts with pressure"}, "method": {"name": "the vibrations' shifts with pressure, for the crystal as relaxed in r²SCAN", "program": "dft"}, "notes": ["The remaining notes are on the crystal's structure and ground state.", "r²SCAN can give a metal moments that are too large, or that the real one lacks, and can choose the wrong order."], "caution": "The crystal's structure or ground state is in some doubt; see the notes after the results.", "structure": {"cell": {"a": 12.675, "b": 3.466, "c": 5.897, "beta": 115.96}, "sites": [["Fe", "2a", 0, 0, 0], ["V", "4i", 0.2594, 0, 0.2923], ["S", "4i", 0.119, 0, 0.454], ["S", "4i", 0.3621, 0, 0.0195]], "relaxed_in": "r²SCAN", "starting_structure": "a calculated one from the Materials Project"}, "ground_state": {"method": "r²SCAN", "program": "dft", "energy_above_hull_meV_per_atom": 26, "magnetic_order": "ferrimagnetic"}, "notes_on_the_results": {"notes": ["The force constants of the relaxed, squeezed and stretched cells couldn't all be had. The electrons settled in another state.", "The remaining notes are on the crystal's structure and ground state.", "The ground state's bands, in r²SCAN, touch or overlap only slightly, and that functional can close a real gap."]}, "run_times": {"this_calculation": ["r²SCAN relaxation in a fixed cell, 7 runs (7 atoms, 972 k-points, spin-polarised): from 20 s (1 step) to 44 s (4 steps) on 16 vCPUs (AMD EPYC), summing to 3.7 min.", "r²SCAN finite-difference Γ-point phonons with their ground state, 3 runs (7 atoms, 972 k-points, spin-polarised): 11 to 20 min each on 16 vCPUs, summing to 49 min.", "Together these used 14 vCPU-hours."]}}